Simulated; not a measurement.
{"formula": "CaAgSn2", "space_group": "P4/mmm", "property": "orbital make-up of the electronic states", "method": {"name": "r²SCAN, with Löwdin's projections of the states", "program": "our DFT code", "known_error": "In our tests on 61 crystals, our DFT code and VASP agreed within 0.05 eV on a centre and 1 point on a share nine times in ten, but another choice of orbitals often changes a share by 10 to 60% of itself, and typically moves a centre by 0.1 eV, or by 0.3 for an early metal's d and 0.7 for a metal's p."}, "notes": ["Our DFT code projects the states on free atoms' orbitals, made orthogonal by Löwdin's method, and our own script averages over energy, so counts and shares are approximate.", "A shell's centre is the mean energy of the middle 80% of its filled states, over all its element's atoms, and its marks are the means around their 10% and 90% points. Its count includes its share of the bonds, so a formally empty shell has one too.", "Energies are from the Fermi level, and states are counted down to −12 eV, or −17 for Sn 5s and Sn 5p. A shell may have gaps between its marks, so its centre is a mean and needn't be a level. Weight in a distant band can pull a mark far out, and the centre too.", "Densities of states are of both spins, and are converged to about 5%, except beside narrow peaks and in dips. Those at the Fermi level are averaged over about 0.1 eV, so beside a steep edge they take in its tail.", "The rest of the states lies in shells that aren't named, such as most elements' outer s, or in no orbital, as between the atoms. Most metals' empty p shells aren't projected on, so their neighbours' counts and shares take in part of that weight.", "The empty d shell of Ca is projected on for the shares, and not for the counts.", "The d shell of Ca is wide enough to take in part of the neighbours' states, so its weight at the Fermi level can be too high.", "These states are calculated without spin–orbit coupling, which would split Sn 5p.", "The remaining notes are on the crystal's structure and ground state.", "r²SCAN puts grey tin, the reference for Sn, about 0.1 eV per atom too far below white tin, the metal (against the real difference in Mehl et al., arXiv:2010.07168). So a metal's formation energy can be about 0.1 eV too high for each Sn atom, as our fit to measured intermetallics also finds, with a wide scatter. That changes its energy above the hull only where elemental Sn is a competing phase."], "caution": "The crystal's structure or ground state is in some doubt; see the notes after the results.", "structure": {"cell": {"a": 4.612, "c": 4.528}, "sites": [["Ca", "1a", 0, 0, 0], ["Ag", "1c", 0.5, 0.5, 0], ["Sn", "2e", 0, 0.5, 0.5]], "relaxed_in": "r²SCAN", "starting_structure": "a calculated one from the Alexandria database"}, "values": {"filled_shells": {"Ag 4d": {"electrons_per_atom": 9.8, "centre_eV": -4.83, "lower_mark_eV": -5.2, "upper_mark_eV": -4.1}, "Sn 5s": {"electrons_per_atom": 1.7, "centre_eV": -7.08, "lower_mark_eV": -9.3, "upper_mark_eV": -2.5}, "Sn 5p": {"electrons_per_atom": 3.0, "centre_eV": -2.58, "lower_mark_eV": -6.4, "upper_mark_eV": -0.6}}, "states_at_the_fermi_level_per_eV_per_atom": 0.4, "mean_states_per_eV_per_atom_in_ranges_from_the_fermi_level": {"−1.5 to 0 eV": 0.44, "−0.3 to 0 eV": 0.38, "0 to 0.3 eV": 0.41, "0 to 1.5 eV": 0.4}, "shares_at_the_fermi_level_percent": {"Sn 5p": 55, "Ca 3d": 22, "Sn 5s": 9, "Ag 4d": 4, "the rest": 10}, "states_at_the_fermi_level_per_eV_per_atom_of_its_element": {"Ca 3d": 0.34, "Ag 4d": 0.068, "Sn 5s": 0.068, "Sn 5p": 0.44}}, "ground_state": {"method": "r²SCAN", "program": "our DFT code", "energy_above_hull_meV_per_atom": 114, "magnetic_order": "none"}, "notes_on_the_results": {"notes": ["Within 1.5 eV of the Fermi level the density of states, per eV and atom and averaged over about 0.1 eV, is highest (0.50) at the lower end of that range. Within 1.5 eV of the Fermi level it is lowest (0.36) at −0.30 eV.", "The remaining notes are on the crystal's structure and ground state.", "Another structure of this formula, one from Alexandria in space group I4/mmm, lies 37 meV per atom below the crystal."]}, "run_times": {"this_property": ["Our DFT code, r²SCAN single point with density of states, 2 runs (4 atoms, 8×8×8 k-mesh, 2,940-point k-mesh for the density of states): 43 s each on 4 vCPUs (Intel Xeon).", "Of these, the runs added for the analysis of the shells (methods run: r²SCAN) used 2.9 vCPU-minutes.", "Of these, the runs added for the analysis of the Fermi level (methods run: r²SCAN) used 2.9 vCPU-minutes.", "A calculation may also rest on runs that weren't added for it."]}}